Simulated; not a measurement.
{"formula": "LiAg2PS4", "space_group": "I-42m", "property": "effective masses", "method": {"name": "r²SCAN without spin–orbit coupling or phonons, as the bare bands' conductivity masses, averaged over each edge's carriers at 300 K", "program": "The DFT code and BoltzTraP2 26.3.1", "known_error": "In our tests against HSE06 with spin–orbit coupling, r²SCAN's mean masses were 8% off for the electrons of 12 semiconductors and 13% off for the holes of nine, which were mostly too light."}, "notes": ["A carrier's mass is the harmonic mean over directions.", "The distance to the next band is the least at one k-point, among the states within 0.1 eV of the edge.", "Values are capped at 50 mₑ. A heavier mass is only rough, and the interpolation's noise can make it far too light.", "Coordinates of k are in the reciprocal axes of the conventional cell.", "The remaining notes are on the crystal's structure and ground state.", "r²SCAN puts Cu's and Ag's filled d levels too high, so such a compound's gap is typically 0.6 to 1.1 eV too narrow, and can close."], "values": {"electron_mass_mₑ": 0.4, "electron_masses_by_direction_mₑ": {"in the ab plane": 0.39, "along c": 0.42}, "electron_density_of_states_mass_mₑ": 0.38, "effective_density_of_conduction_states_at_300_K_per_cm3": 5.9e+18, "conduction_bottom_at": "Γ", "distance_to_the_next_conduction_band_eV": 0.97, "hole_mass_mₑ": 1.4, "hole_masses_by_direction_mₑ": {"in the ab plane": 0.92, "along c": "over 50"}, "hole_density_of_states_mass_mₑ": 3.0, "effective_density_of_valence_states_at_300_K_per_cm3": 1.3e+20, "valence_top_at": "zone-boundary point k = (0.5, 0.5, 0)", "distance_to_the_next_valence_band_eV": 0.26}, "structure": {"cell": {"a": 5.605, "c": 10.832}, "sites": [["Li", "2a", 0, 0, 0], ["Ag", "4d", 0, 0.5, 0.25], ["P", "2b", 0, 0, 0.5], ["S", "8i", 0.2147, 0.2147, 0.393]], "relaxed_in": "r²SCAN", "starting_structure": "a calculated one from the Open Quantum Materials Database"}, "ground_state": {"method": "r²SCAN", "program": "dft", "energy_above_hull_meV_per_atom": 22, "magnetic_order": "none"}, "notes_on_the_results": {"notes": ["Holes, whose edge lies at the zone-boundary point k = (0.5, 0.5, 0): 0.92 mₑ in the ab plane and 91 along c, with a harmonic mean of 1.38. Their density-of-states mass, with all bands and valleys, is 3.05 mₑ. At the edge's own wavevector, the next band lies 0.32 eV lower. Among the states within 0.1 eV of the edge, that vertical distance falls to about 0.26 eV."]}, "run_times": {"this_property": ["r²SCAN single point with band energies, 2 runs (8 atoms, 75 k-points): 7 s (bands at 38 k-points) and 7 s (bands at 35 k-points) on 4 vCPUs (Intel Xeon).", "r²SCAN single point with band energies, 4 runs (8 atoms, 75 k-points): from 6 s (bands at 174 k-points) to 13 s (bands at 249 k-points) on 16 vCPUs (Intel Xeon), summing to 38 s.", "BoltzTraP2, band interpolation and Boltzmann transport (8 atoms, 3 bands, 472 irreducible k-points): 19 s on 4 vCPUs (Intel Xeon).", "Together these used 12 vCPU-minutes."]}}